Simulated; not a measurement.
{"title": "Later ligand exchange, on hydroxylated rutile SnO₂(110), with 4.7 terminal OH and 4.7 bridging OH per nm²: first Sn(OMe)₄ monomer binds at O–H and loses OMe as MeOH; and in this step the grafted group loses OMe as MeOH to another O–H", "sort": "later ligand exchange", "process": "Steps of this sort occur in a precursor's half-cycle of atomic layer deposition. These molecules and this surface are one of many combinations that were calculated for comparison, and need not be a working process.", "equation": "O–H* + O–Sn(OMe)₃* → (O)₂Sn(OMe)₂* + MeOH", "notation": "A star marks what is bound to the surface. The atoms before a grafted atom count the surface's hydrogens that its ligands have taken, and it may be bonded to more. OMe is methoxo.", "surface": "hydroxylated rutile SnO₂(110), with 4.7 terminal OH and 4.7 bridging OH per nm², carrying the product of O–H* + Sn(OMe)₄ → O–Sn(OMe)₃* + MeOH. Its Sn atom is bonded to one O and one OH of the face's own", "molecules": ["Sn(OMe)₄, tetramethoxotin", "MeOH, methanol"], "series": [{"series": "on several surfaces: first Sn(OMe)₄ monomer binds at X–H and loses OMe as MeOH; and in this step the grafted group loses OMe as MeOH to another X–H", "what_changes": "the surface", "here": "hydroxylated rutile SnO₂(110), with 4.7 terminal OH and 4.7 bridging OH per nm²"}, {"series": "on hydroxylated rutile SnO₂(110), with 4.7 terminal OH and 4.7 bridging OH per nm²: first SnL₄ binds at O–H and loses L as HL; and in this step the grafted group loses L as HL to another O–H", "what_changes": "the ligand L", "here": "OMe"}, {"series": "on hydroxylated rutile SnO₂(110), with 4.7 terminal OH and 4.7 bridging OH per nm²: Sn(OMe)₄ monomer loses one OMe after another, the first as it arrives from the gas", "what_changes": "the number of ligands already lost", "here": 1}], "method": {"slab": "The slab was cut from the bulk crystal, with 4 trilayers, of which the lowest 2 are held. Water was split on it, at places that were sought with the learned potential PET-MAD and ranked in r²SCAN+rVV10. Its back has the same ending, which is held too. The cell has r²SCAN+rVV10's own lattice constants. Binding on this face changes with the number of layers. On the bare slab, split water is bound about 0.1 eV (6%) more weakly than with five or six. For this record DFT relaxed all but the 90 held atoms of the slab's 195 (Sn₄₉C₃H₃₂O₁₁₁), in a periodic cell of 11.71 by 11.71 Å at 70° (1.29 nm²) that is 32.5 Å high.", "dft": "Plane-wave PAW DFT in our DFT code, with a cutoff of 540 eV (around which the plane waves fade out), the Γ point alone, Gaussian smearing of 0.01 eV and a dipole correction. Each gas is one molecule in a box, at the same cutoff. Structures were converged on r²SCAN+rVV10's own forces, to 0.03 eV/Å unless a doubt says otherwise, by our optimiser, in which a learned potential only chooses the next point. Each energy is then a single point with a search for lower electronic states, magnetic ones included. The values in HSE06-D3(BJ), rev-vdW-DF2, RPBE and ωB97M-V are such single points on r²SCAN+rVV10's structures, and not those methods' own minima or saddles. RPBE has no dispersion term, so can put a state that dispersion binds, as it does a large adsorbed molecule, far too high.", "search": "Paths were searched with the potential PET-MAD (PET-MAD-S 1.6, learned from r²SCAN without spin), with D3(BJ) added. From 27 choices of reacting atoms it relaxed 224 poses with the bonds half made, tried to climb from 32 of them to saddles, and drove the bonds from 20 other starts, and found 26 paths, repeats included. The choices were of these sorts: at an OH bonded to two Sn, with that group's own hydrogen; at an OH bonded to one Sn, with that group's own hydrogen; at an OH bonded to two Sn, with the proton of a neighbour, an OH bonded to one Sn; at an OH bonded to two Sn, with the proton of a neighbour, an OH bonded to two Sn; at an O atom bonded to three Sn, with the proton of a neighbour, an OH bonded to one Sn. A second learned potential made 192 further searches for saddles. 10 of the lowest paths were then tried in DFT. The record gives one that runs downhill from the gas if there is one, and otherwise the lowest, preferring those without side reactions. Each saddle has a negative curvature in DFT, and was followed down on both sides. A lower path, or another reaction altogether, may exist.", "zero_point_terms": "They are harmonic, from the vibrations of 12 atoms at and around the reacting bonds, with all the others held. Each is for r²SCAN+rVV10's own states, and needn't suit a method whose value is between others.", "warnings": "The optimiser's points go through the program's interface for dynamics, which can warn of a trajectory's energy whenever the search jumps to an unrelated structure. A real change of electronic state at a given structure shows against its single point, and is then listed as a doubt."}, "known_errors": ["This sort of step missed our check against measurements. Against 4 measured apparent activation energies, of silanes with silica's OH and of water with Al–CH₃, with zero-point terms added, r²SCAN+rVV10 was off by 0.27 eV on average (31% of their mean size), and too low in 2. On the same structures the error was 0.26 eV (30%) in HSE06-D3(BJ), 0.28 eV (33%) in rev-vdW-DF2, 0.48 eV (56%) in RPBE. Of 5 differences over 0.3 eV between those cases, r²SCAN+rVV10 had the right sign in 3, and was off by 0.45 eV (55%) on average. One reference was measured in supercritical CO₂, and one is our slope through two measured rates. No barrier of a metal precursor, or on a nitride, was checked. As a rough test of energies, one molecule's ligand exchanges in r²SCAN+rVV10 released this share of a whole cycle's measured heat, which includes the film's condensation: 72% for Al₂O₃.", "In 97 random steps of this kind, searched with one potential, a second search with twice the tries found a path more than 0.1 eV lower, or one with no barrier, in 16, where barriers averaged 0.9 eV. Three slower ones hadn't ended, and neither search can find a mechanism that wasn't among its routes.", "On our structures, mostly of non-metals, VASP's single points repeated 133 of r²SCAN+rVV10's barriers to 0.008 eV on average (1% of their mean size), and 159 reaction energies to 0.012 eV (1%). A finer k-mesh moved such values by under 0.01 eV on average (under 1%), and by 0.17 eV at most.", "Energies are electronic ones, extrapolated to no smearing, with no zero-point, thermal or entropy terms and no spin–orbit coupling. They hold for this slab and coverage, and the slab's size wasn't varied for this case."], "doubts": ["Some of these results are doubtful; see the notes after them."], "reacting_bonds": {"site_and_mechanism": "at an OH bonded to two Sn, with that group's own hydrogen", "bonds_to_form": ["H178–O182"], "bonds_to_break": ["O172–H178"], "bonds_free_to_break_or_stay": ["Sn180–O182"]}, "outcome": "One saddle was found on the path. The path's largest rise is from the surface before the step to the products apart.", "values": [{"quantity": "barrier"}, {"quantity": "reverse barrier"}, {"quantity": "largest rise"}, {"quantity": "reaction energy"}, {"quantity": "reaction energy to the lowest product found"}, {"quantity": "reaction energy before anything leaves"}, {"quantity": "desorption energy of what leaves", "definition": "The energy of the products apart less that of the path's end. It includes the surface's relaxation afterwards, and no barrier to it was searched for.", "eV": {"r²SCAN+rVV10": 0.92, "HSE06-D3(BJ)": 0.74, "rev-vdW-DF2": 0.76, "RPBE": 0.08, "ωB97M-V": 0.82}, "agreement": "The slab's 4 methods with dispersion agree on the sign, and span 0.18 eV, or 20% of r²SCAN+rVV10's value. RPBE, without dispersion, has the same sign as r²SCAN+rVV10.", "zero_point_term_to_add_eV": {"r²SCAN+rVV10": -0.08}}], "states": {"about": "All of these are r²SCAN+rVV10's, unless a key names another method. An atom's number is its place in the cell, and a bonded neighbour is any atom within about 1.3 times the sum of the covalent radii, which at a saddle can be a mere contact. Energies count from the surface before the step, with any arriving gas far away. An imaginary wavenumber is from DFT's curvature along a direction that the optimiser's model gave, so its size is a lower limit. Stiff vibrations are the harmonic ones above 1300 cm⁻¹, of the atoms around the reacting bonds alone. A slab's gap and edges are those of the whole thin slab at its k-points, surface states and underside included, so they aren't the material's own. Where a molecule has no bound empty level, its LUMO is a state of its box. The dipole is the whole cell's, and is positive where its positive end is on top.", "in_order": [{"state": "the surface before the step", "is": "a minimum", "energy_eV": 0.0, "lengths_Å": {"H178–O182": 2.2, "O172–H178": 0.97, "Sn180–O182": 1.97}, "stiff_vibrations_per_cm": [1464, 1490, 1502, 2982, 3046, 3071, 3714], "bonded_neighbours_Å": {"O172": "H178 0.97, Sn142 2.05, Sn180 2.16", "H178": "O172 0.97", "Sn180": "O182 1.97, O174 1.98, O187 1.98, O192 2.02, O172 2.16", "O182": "C181 1.42, Sn180 1.97"}, "bader_charges_e": {"O172": -1.25, "H178": 0.62, "Sn180": 2.52, "O182": -1.18}, "gap_eV": {"r²SCAN+rVV10": 1.22, "HSE06-D3(BJ)": 2.27}, "band_edges_from_the_vacuum_eV": {"r²SCAN+rVV10": {"highest_filled": -6.41, "lowest_empty": -5.19}, "HSE06-D3(BJ)": {"highest_filled": -7.27, "lowest_empty": -5.0}}, "dipole_e_Å": 0.0}, {"state": "the path's start", "is": "a minimum", "energy_eV": 0.0, "lengths_Å": {"H178–O182": 2.23, "O172–H178": 0.97, "Sn180–O182": 1.97}}, {"state": "the saddle", "is": "a saddle", "energy_eV": 0.51, "lengths_Å": {"H178–O182": 1.21, "O172–H178": 1.24, "Sn180–O182": 2.13}, "angles_deg": {"O172–H178–O182": 140, "Sn180–O182–H178": 75}, "imaginary_wavenumber_per_cm": 976, "stiff_vibrations_per_cm": [1325, 1472, 1494, 1496, 1847, 3009, 3075, 3091], "bonded_neighbours_Å": {"O172": "H178 1.24, Sn142 2.01, Sn180 2.05", "H178": "O182 1.21, O172 1.24, Sn180 2.17", "Sn180": "O187 1.97, O174 1.97, O192 2.01, O172 2.05, O182 2.13, H178 2.17", "O182": "H178 1.21, C181 1.42, Sn180 2.13"}, "bader_charges_e": {"O172": -1.25, "H178": 0.62, "Sn180": 2.5, "O182": -1.19}, "gap_eV": {"r²SCAN+rVV10": 1.73, "HSE06-D3(BJ)": 2.79}, "dipole_e_Å": 0.22}, {"state": "the path's end", "is": "a minimum", "energy_eV": 0.14, "lengths_Å": {"H178–O182": 0.98, "O172–H178": 2.49, "Sn180–O182": 2.3}, "stiff_vibrations_per_cm": [1434, 1464, 1487, 1508, 3031, 3098, 3167, 3509], "bonded_neighbours_Å": {"O172": "Sn180 1.94, Sn142 1.97", "H178": "O182 0.98", "Sn180": "O172 1.94, O187 1.97, O174 1.98, O192 2.03, O182 2.30", "O182": "H178 0.98, C181 1.44, Sn180 2.30"}, "bader_charges_e": {"O172": -1.24, "H178": 0.63, "Sn180": 2.5, "O182": -1.18}, "gap_eV": {"r²SCAN+rVV10": 1.78, "HSE06-D3(BJ)": 2.85}, "dipole_e_Å": 0.3}, {"state": "the surface after the step", "is": "a minimum", "bonded_neighbours_Å": {"O172": "Sn180 1.92, Sn142 1.98", "Sn180": "O172 1.92, O187 1.95, O174 1.97, O192 1.98"}, "bader_charges_e": {"O172": -1.22, "Sn180": 2.43}, "gap_eV": {"r²SCAN+rVV10": 1.91, "HSE06-D3(BJ)": 2.99}, "band_edges_from_the_vacuum_eV": {"r²SCAN+rVV10": {"highest_filled": -6.98, "lowest_empty": -5.07}, "HSE06-D3(BJ)": {"highest_filled": -7.86, "lowest_empty": -4.88}}, "dipole_e_Å": 0.08}, {"state": "the leaving gas", "is": "a molecule of CH₄O", "lengths_Å": {"H178–O182": 0.96}, "stiff_vibrations_per_cm": [1376, 1474, 1494, 1508, 2989, 3035, 3115, 3832], "bonded_neighbours_Å": {"H178": "O182 0.96", "O182": "H178 0.96, C181 1.42"}, "bader_charges_e": {"H178": 0.56, "O182": -1.11}, "homo_lumo_gap_eV": {"r²SCAN+rVV10": 6.43, "HSE06-D3(BJ)": 7.07}}]}, "structures": {"about": "Positions in Å of the reacting groups and the atoms that hold them, with the vacuum along +z. The slab is periodic in its plane, so two bonded atoms may be printed a cell apart. The minima and saddles are r²SCAN+rVV10's.", "the path's start": "Sn142 3.29 6.45 18.47; O172 3.28 6.64 20.52; O174 5.60 8.73 20.47; H178 3.27 5.77 20.95; Sn180 4.45 7.88 21.84; C181 5.65 5.83 23.65; O182 4.83 6.06 22.52; H183 5.33 4.90 24.12; H184 5.58 6.64 24.39; H185 6.70 5.73 23.35; O187 5.11 8.95 23.38; O192 2.67 8.85 21.86", "the saddle": "Sn142 3.30 6.44 18.52; O172 3.35 6.48 20.53; O174 5.65 8.74 20.49; H178 4.17 5.72 21.08; Sn180 4.43 7.78 21.69; C181 5.07 4.93 23.00; O182 5.10 5.77 21.85; H183 4.09 4.46 23.11; H184 5.29 5.51 23.90; H185 5.82 4.15 22.88; O187 5.05 8.25 23.50; O192 2.74 8.86 21.84", "the path's end": "Sn142 3.28 6.44 18.53; O172 3.23 6.46 20.51; O174 5.64 8.67 20.50; H178 5.21 5.07 21.06; Sn180 4.36 7.62 21.58; C181 5.43 4.83 23.00; O182 5.49 5.63 21.81; H183 4.41 4.46 23.16; H184 5.73 5.46 23.83; H185 6.12 3.99 22.90; O187 4.94 7.88 23.44; O192 2.78 8.88 21.79"}, "notes_on_the_results": {"doubts": ["The prepared surface is metastable. In r²SCAN+rVV10 the step before also gave a product 0.14 eV lower, in which a further proton or ligand had moved.", "Another proposed path, which might be lower, came to nothing in DFT. The path has a hump, at which no saddle was found."]}, "run_times": ["search for the lowest product with the learned potential PET-MAD and D3(BJ), 2 runs (195 to 201 atoms): 748 to 1,310 s each on 16 vCPUs (AMD EPYC, Intel Xeon).", "first guesses at the step's saddles with the learned potential PET-MAD and D3(BJ), 2 runs (195 to 201 atoms): 806 to 930 s each on 16 vCPUs (AMD EPYC).", "relaxations with a learned potential, and not DFT, 2 runs (189 to 195 atoms): 13 to 81 s each on one shared H100.", "checks of the proposed structures with the learned potential PET-MAD and D3(BJ), 3 runs (195 to 201 atoms): 98 to 256 s each on 8 vCPUs (AMD EPYC, Intel Xeon).", "r²SCAN+rVV10 relaxation in our DFT code, with the learned potential PET-MAD choosing the steps, 11 runs (180 to 195 atoms): 51 to 557 s each on 16 vCPUs (AMD EPYC, Intel Xeon).", "r²SCAN+rVV10 single point in our DFT code, with a search for lower electronic states, 16 runs (180 to 195 atoms): 71 to 423 s each on 16 vCPUs (AMD EPYC, AMD EPYC 9755, Intel Xeon).", "r²SCAN+rVV10 relaxation of a molecule in our DFT code, with the learned potential PET-MAD choosing the steps (21 atoms): 25 s on 16 vCPUs (AMD EPYC).", "r²SCAN+rVV10 single point of a molecule in our DFT code, with a search for lower electronic states (21 atoms): 61 s on 16 vCPUs (Intel Xeon).", "search for the step's paths with the learned potential PET-MAD and D3(BJ) (195 atoms): 9,775 s on 16 vCPUs (AMD EPYC).", "searches for saddles and their ends with a learned potential, and not DFT, 3 runs (195 atoms): 33 to 489 s each on one shared H100.", "turning groups about their bonds, with no energies: 3 s on 4 vCPUs (AMD EPYC).", "r²SCAN+rVV10 search for saddles and their ends in our DFT code, with the learned potential PET-MAD choosing the steps (195 atoms): 11,735 s on 16 vCPUs (Intel Xeon).", "r²SCAN+rVV10 relaxation of a molecule in our DFT code, with the learned potential PET-MAD choosing the steps, 2 runs (6 atoms): 20 to 22 s each on 8 vCPUs (AMD EPYC, Intel Xeon).", "r²SCAN+rVV10 single point of a molecule in our DFT code, with a search for lower electronic states, 2 runs (6 atoms): 28 to 36 s each on 8 vCPUs (AMD EPYC, AMD EPYC 9755).", "rev-vdW-DF2 single point in our DFT code, with a search for lower electronic states, 2 runs (189 to 195 atoms): 97 to 142 s each on 16 vCPUs (Intel Xeon).", "RPBE single point in our DFT code, with a search for lower electronic states, 2 runs (189 to 195 atoms): 75 s each on 16 vCPUs (AMD EPYC).", "HSE06-D3(BJ) single point in our DFT code, with a search for lower electronic states, 2 runs (189 to 195 atoms): 19 to 20 s each on one H100.", "ωB97M-V single point in our DFT code, with a search for lower electronic states, 2 runs (189 to 195 atoms): 37 s each on one H100.", "rev-vdW-DF2 single point of a molecule in our DFT code, with a search for lower electronic states (6 atoms): 21 s on 8 vCPUs (AMD EPYC).", "RPBE single point of a molecule in our DFT code, with a search for lower electronic states (6 atoms): 14 s on 8 vCPUs (AMD EPYC).", "HSE06-D3(BJ) single point of a molecule in our DFT code, with a search for lower electronic states (6 atoms): 24 s on 8 vCPUs (AMD EPYC).", "ωB97M-V single point of a molecule in our DFT code, with a search for lower electronic states (6 atoms): 77 s on 8 vCPUs (Intel Xeon).", "rev-vdW-DF2 single points on 3 structures in our DFT code, with a search for lower electronic states (195 atoms): 221 s on 16 vCPUs (AMD EPYC).", "RPBE single points on 3 structures in our DFT code, with a search for lower electronic states (195 atoms): 186 s on 16 vCPUs (AMD EPYC).", "HSE06-D3(BJ) single points on 3 structures in our DFT code, with a search for lower electronic states (195 atoms): 66 s on one H100.", "ωB97M-V single points on 3 structures in our DFT code, with a search for lower electronic states (195 atoms): 107 s on one H100.", "r²SCAN+rVV10 force constants by finite differences in our DFT code, 4 runs (189 to 195 atoms): 414 to 1,965 s each on 16 vCPUs (AMD EPYC, Intel Xeon).", "r²SCAN+rVV10 force constants by finite differences in our DFT code (6 atoms): 141 s on 8 vCPUs (AMD EPYC)."]}